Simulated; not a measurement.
{"formula": "Rb2AuAsS4", "space_group": "P2_1/m", "property": "electric field gradients and quadrupole couplings", "method": {"name": "r²SCAN+rVV10", "program": "dft", "known_error": "These runs use's own PAW data, which differ from the ground state's."}, "notes": ["The gradients are for atoms at rest. Vzz is the tensor's principal value of largest size. A coupling is the size of eQVzz/h, for the isotope's tabulated quadrupole moment Q (Stone, IAEA, INDC(NDS)-0833, 2021). A site's number counts its element's sites in the structure's order.", "Spin–orbit coupling is left out, which can move the gradients at and beside Au. In our tests it moved some heavy elements' by next to nothing, and Bi's in Bi₂Se₃ by over half.", "The remaining notes are on the crystal's structure and ground state.", "The gap in r²SCAN+rVV10 is typically 20 to 30% too narrow, by our tests."], "caution": "Some of these results are doubtful; see the notes after them.", "values": {"sites": {"Rb1": {"Vzz_1e21_V_per_m2": -2.68, "asymmetry": 0.08, "isotope": "87Rb", "quadrupole_coupling_size_MHz": 8.66, "highest_NQR_line_MHz": 4.33}, "Rb2": {"Vzz_1e21_V_per_m2": -2.43, "asymmetry": 0.86, "isotope": "87Rb", "quadrupole_coupling_size_MHz": 7.84, "highest_NQR_line_MHz": 4.37}, "Au": {"Vzz_1e21_V_per_m2": -55.0, "asymmetry": 0.45, "Vzz_axis": "towards a neighbouring S", "isotope": "197Au", "quadrupole_coupling_size_MHz": 728, "highest_NQR_line_MHz": 376}, "As": {"Vzz_1e21_V_per_m2": -5.29, "asymmetry": 0.78, "isotope": "75As", "quadrupole_coupling_size_MHz": 39.8, "highest_NQR_line_MHz": 21.8}, "S1": {"Vzz_1e21_V_per_m2": 23.7, "asymmetry": 0.02, "isotope": "33S", "quadrupole_coupling_size_MHz": 39.8, "highest_NQR_line_MHz": 19.9}, "S2": {"Vzz_1e21_V_per_m2": 22.9, "asymmetry": 0.06, "isotope": "33S", "quadrupole_coupling_size_MHz": 38.4, "highest_NQR_line_MHz": 19.2}, "S3": {"Vzz_1e21_V_per_m2": 18.2, "asymmetry": 0.85, "isotope": "33S", "quadrupole_coupling_size_MHz": 30.6, "highest_NQR_line_MHz": 17.1}}}, "structure": {"cell": {"a": 6.648, "b": 6.938, "c": 9.746, "beta": 92.07}, "sites": [["Rb", "2e", 0.2024, 0.25, 0.5336], ["Rb", "2e", 0.5606, 0.25, 0.1675], ["Au", "2a", 0, 0, 0], ["As", "2e", 0.7295, 0.25, 0.7255], ["S", "2e", 0.4544, 0.25, 0.8321], ["S", "2e", 0.6978, 0.25, 0.5059], ["S", "4f", 0.0921, 0.0135, 0.2291]], "relaxed_in": "r²SCAN+rVV10", "starting_structure": "a guess, made by putting other elements into another crystal's structure, and relaxing or resizing it with learned potentials"}, "ground_state": {"method": "r²SCAN+rVV10", "program": "dft", "energy_above_hull_meV_per_atom": 0, "magnetic_order": "none"}, "notes_on_the_results": {"notes": ["By Löwdin's projections in the DFT code, Au's d orbitals hold 9.67 electrons, and dxy + dx²−y² − (dxz + dyz)/2 − dz² is +0.26, with z along the axis of Vzz. These counts move charge from anions to cations, so they compare only between sites with like neighbours, and to about 0.03 electron. A positive imbalance makes Vzz more positive, but uneven p orbitals, which aren't counted, often outweigh it.", "The gradient at Au is less sure than the known error says. Those of linear gold(I) were 11 to 38% too small, and those of square-planar gold(III) up to 1.9 mm/s off, most of all where the measured one is near zero.", "Where the asymmetry is near 1, Vzz's sign and axis say little."]}, "run_times": {"this_property": ["r²SCAN+rVV10 single point with electric field gradients (16 atoms, 96 k-points): 47 s on 4 vCPUs (Intel Xeon).", "r²SCAN+rVV10 single point (16 atoms, 96 k-points): 23 s on 16 vCPUs (Intel Xeon).", "Together these used 9.3 vCPU-minutes."]}}